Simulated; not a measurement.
{"fragment": "cyclo[C(CH2CH3)CH2CH2CH2CH]", "formula": "C7H12", "face": "Ir(211)", "about": "Part of a network of reactions for the thermal atomic layer deposition of Ir on itself. The slab was cut from the crystal at rev-vdW-DF2's lattice (a = 3.859 Å), and is 8.5 Å thick, with its lowest 50% of atoms held. It has (111) terraces three atoms wide, between (100) steps. In rev-vdW-DF2's tests of this slab with Cl, CO and an adatom, a finer k-mesh than the energies' moved an energy of adsorption by up to 0.008 eV (0.4%), a wider cell (where the site was the same) by 0.009 eV (0.5%), and more held layers by 0.02 eV (1.2%), where the percentages are of those energies' mean size.", "method": "Plane-wave PAW DFT. rev-vdW-DF2 made the structures and vibrations, from starts that learned potentials proposed, and r²SCAN+rVV10, optB88-vdW and RPBE are single points on those structures. optB88-vdW is close kin to rev-vdW-DF2, so their agreement shows little, and RPBE has no dispersion, so it binds large fragments too weakly. A star marks what is adsorbed. Each fragment is alone in its cell on a clean face, where a film that grows is crowded and rough. Energies are electronic, with no zero-point energy unless they say so. The slab is Ir72, with its lowest 36 atoms held, in a cell of 1.09 nm² by 27.5 Å, with a dipole correction. Its k-mesh is 2×2 shifted for structures and 3×3 shifted for energies, which are extrapolated from a Gaussian smearing of 0.2 eV. Each energy had a search for lower electronic states. rev-vdW-DF2's also tested for a magnet, and the other methods have spin only where it found one. Free molecules and solids were relaxed in rev-vdW-DF2 too, in cells and meshes of their own, and each method has one cutoff for them and the slab. Atoms count as bonded within 1.22 times the sum of their covalent radii plus 0.1 Å, and hollows of different stacking aren't told apart. Wavenumbers are with the slab held still, so by the reduced mass the stretch of a bond to one of its atoms is too low, by up to about half where that atom is much the lighter.", "search": "The learned potential PET-MAD relaxed 112 starts, which were made by docking it at random sites. It then tried 96 changes to the lowest. Another learned potential relaxed 144 more starts. DFT relaxed 5 of the proposed structures.", "known_errors": ["Against 9 binding energies of H, O and small molecules on Ru, Rh and Ir, derived from measurements, the mean absolute error was 0.33 eV (29% of the mean size) in rev-vdW-DF2, 0.49 (43%) in r²SCAN+rVV10, 0.33 (29%) in optB88-vdW and 0.29 (25%) in RPBE. In rev-vdW-DF2, all of them were too strong. RPBE's error is mostly that of NH₃ and two alkanes, which it binds too weakly or not at all. In rev-vdW-DF2, 7 differences between them of over 0.2 eV (0.61 on average) were 25% off, and 100% had the right sign. So rev-vdW-DF2 missed our pass mark (0.2 eV and 25%, with differences under 50% off and 85% right in sign). Trends between faces are barely tested. No measured case had a halogen, a precursor or a large ligand, or was on Mo or a compound.", "A random 75 early fragments were searched again, about three times as hard and from another seed. In rev-vdW-DF2 that found a state over 0.1 eV lower (3% of a mean formation energy) in 6 of them, by at most 0.8 eV. The larger ones among them had had about 50 to 65 starts on PET-MAD, where later ones have 112."], "first_starts_that_became_something_else_on_PET-MAD": {"cyclo[C(CHCH3)CH2CH2CH2CH]* + H*": 1}, "adsorption_energy_eV": {"reaction": "cyclo[C(CH2CH3)CH2CH2CH2CH](g) → cyclo[C(CH2CH3)CH2CH2CH2CH]*", "rev-vdW-DF2": -2.35, "r²SCAN+rVV10": -2.78, "optB88-vdW": -2.32, "RPBE": -0.79, "range": "1.99 eV, 97% of their mean size (0.46 eV without RPBE)", "signs": "agree"}, "formation_energy_eV": {"reaction": "7 CH4(g) → cyclo[C(CH2CH3)CH2CH2CH2CH]* + 8 H2(g)", "rev-vdW-DF2": 3.53, "r²SCAN+rVV10": 3.87, "optB88-vdW": 3.56, "RPBE": 6.01, "range": "2.48 eV, 58% of their mean size (0.34 eV without RPBE)", "signs": "agree"}, "desorption": {"about": "Whole, by detailed balance with an ideal gas, assuming that every collision sticks with no barrier, on 15 sites a nm². It may react sooner. The adsorbate's atoms vibrate harmonically on a rigid slab, with imaginary modes and those under 50 cm⁻¹ raised to that, which understates the entropy of what is loosely bound.", "°C": [200, 300, 400], "rev-vdW-DF2_zero_point_change_on_adsorbing_eV": -0.05, "free_energy_of_adsorption_at_10_Pa_eV": {"rev-vdW-DF2": [-1.01, -0.73, -0.44], "r²SCAN+rVV10": [-1.44, -1.15, -0.87], "optB88-vdW": [-0.98, -0.69, -0.41], "RPBE": [0.55, 0.84, 1.12]}, "log10_rate_constant_per_s": {"rev-vdW-DF2": [-6.9, -2.5, 0.5], "r²SCAN+rVV10": [-11.4, -6.3, -2.7], "optB88-vdW": [-6.5, -2.2, 0.8], "RPBE": [9.8, 11.3, 12.2], "range": [21.2, 17.6, 14.9], "range_without_RPBE": [4.9, 4.1, 3.5]}}, "in_rev-vdW-DF2": {"bonded": "C to 1 Ir; C to 2 Ir; H to 1 Ir", "bonds_to_the_slab_Å": {"C8–Ir(s)": [2.15], "C9–Ir(s)": [2.19, 2.29], "H10–Ir(s)": [1.91]}, "own_bonds_Å": {"C1–C5": 1.52, "C5–C8": 1.51, "C8–C9": 1.47, "C9–H10": 1.18, "C9–C11": 1.52, "C11–C14": 1.54, "C8–C17": 1.53, "C14–C17": 1.54}, "bader_charge_e": -0.07, "bader_charges_e": {"C1": 0.02, "C5": 0.06, "C8": -0.08, "C9": -0.21, "C11": 0.04, "C14": 0.03, "C17": 0.04}, "work_function_eV": {"clean": 5.53, "with_it": 4.64}, "d_band_centre_of_the_bonded_atoms_when_clean_eV": -1.9, "largest_move_of_a_slab_atom_Å": 0.09, "wavenumbers_cm-1": "45 75 79 109 159 169 195 224 246 280 378 417 469 568 613 739 773 829 834 866 905 948 975 993 1008 1043 1058 1088 1137 1158 1190 1203 1223 1243 1269 1286 1293 1327 1352 1393 1409 1413 1420 1428 1433 2205 2832 2860 2880 2892 2902 2933 2948 2966 2970 3002 3014", "poses_and_their_eV_above_it_on_the_structures_mesh": [["C to 1 Ir; C to 2 Ir; H to 1 Ir", 0.0], ["C to 1 Ir; C to 2 Ir; H to 1 Ir", 0.07], ["C to 1 Ir; C to 2 Ir; H to 1 Ir", 0.08], ["C to 1 Ir (×2); H to 1 Ir", 0.12], ["C to 1 Ir (×2)", 0.15]], "structure_Å": "C1 0.00 0.00 2.70; H2 -0.81 -0.65 3.07; H3 0.88 -0.13 3.35; H4 0.28 -0.37 1.69; C5 -0.46 1.45 2.64; H6 -0.79 1.77 3.65; H7 -1.34 1.54 1.98; C8 0.60 2.45 2.20; C9 0.24 3.80 1.75; H10 -0.91 4.02 1.90; C11 1.20 4.82 2.34; H12 1.43 5.66 1.67; H13 0.73 5.24 3.25; C14 2.43 3.97 2.71; H15 3.10 3.90 1.83; H16 3.01 4.41 3.53; C17 1.85 2.59 3.05; H18 2.57 1.77 2.89; H19 1.55 2.54 4.12; Ir(s) 0.97 2.59 0.08; Ir(s) -1.18 4.37 0.05"}, "run_times": ["a search for a fragment's poses with the learned potential PET-MAD (91 atoms): 847 s on 16 vCPUs (Intel Xeon).", "relaxations with a learned potential, and not DFT (91 atoms): 25 s on one shared H100.", "rev-vdW-DF2 relaxation of a slab, 6 runs (72 to 91 atoms): 37 to 724 s each on 16 vCPUs (AMD EPYC, Intel Xeon).", "rev-vdW-DF2 single point on a slab, with a search for lower electronic states, 3 runs (72 to 91 atoms): 43 to 546 s each on 16 vCPUs (AMD EPYC).", "r²SCAN+rVV10 single point on a slab, with a search for lower electronic states, 2 runs (72 to 91 atoms): 191 to 302 s each on 16 vCPUs (AMD EPYC).", "optB88-vdW single point on a slab, with a search for lower electronic states, 2 runs (72 to 91 atoms): 67 to 76 s each on 16 vCPUs (AMD EPYC).", "RPBE single point on a slab, with a search for lower electronic states, 2 runs (72 to 91 atoms): 52 to 53 s each on 16 vCPUs (AMD EPYC).", "rev-vdW-DF2 force constants of an adsorbate by finite differences in the DFT code, 4 runs (91 atoms): 489 to 1,268 s each on 16 vCPUs (AMD EPYC, Intel Xeon)."]}